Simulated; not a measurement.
{"step": "SiH2I2* → SiH2I* + I*", "covered_by": "I*, 7 in the cell, or 5.6 a nm²", "face": "tetragonal WSi₂(112)", "about": "Part of a network of reactions for the thermal atomic layer deposition of WSi2 on itself. The slab was cut from the crystal at rev-vdW-DF2's lattice (a = 3.226, c = 7.858 Å), and is 8.4 Å thick, with its lowest 57% of atoms held and Si outermost. In rev-vdW-DF2 it had the lowest surface energy of 19 endings of 9 low-index faces that aren't polar, each in its smallest cell, at chemical potentials midway between those of the film's equilibria with its two neighbouring solids. In rev-vdW-DF2's tests of this slab with Cl, CO and an adatom, a finer k-mesh than the energies' moved an energy of adsorption by up to 0.005 eV (0.3%), a wider cell (where the site was the same) by 0.04 eV (2.4%), and more held layers by 0.09 eV (5.5%), where the percentages are of those energies' mean size. Its outer atoms shift off their symmetric places, in patterns that lie within 0.02 eV a cell of one another. The film is taken to be this form of the crystal, though it may grow in another, or be amorphous.", "method": "Plane-wave PAW DFT in our DFT code. rev-vdW-DF2 made the structures and vibrations, from starts that learned potentials proposed, and r²SCAN+rVV10, optB88-vdW and RPBE are single points on those structures. optB88-vdW is close kin to rev-vdW-DF2, so their agreement shows little. RPBE has no dispersion, so it binds large fragments too weakly, to the slab and to each other. A star marks what is adsorbed. Energies are electronic, with no zero-point energy unless they say so. PET-MAD ran with D3 dispersion. The slab is W24Si60, with its lowest 48 atoms held, in a cell of 1.24 nm² by 27.5 Å, with a dipole correction. Its k-mesh is 2×2 shifted for structures and 3×3 for energies, which are extrapolated from a Gaussian smearing of 0.2 eV. Each energy had a search for lower electronic states. rev-vdW-DF2's also tested for a magnet, and the other methods have spin only where it found one. In a bond or a structure the slab's atoms are marked (s) and the layer's (l), and z is from the slab's highest atom under the layer alone. Atoms count as bonded within 1.22 times the sum of their covalent radii plus 0.1 Å, and hollows of different stacking aren't told apart. Wavenumbers are with the slab held still, so by the reduced mass the stretch of a bond to one of its atoms is too low, by up to about half where that atom is much the lighter. The layer is held still too, so the stretch of a heavy atom's bond to one of its light atoms can be several times too low. The layer's copies are spectators, and whatever the equation names is added to them. Every structure has that same count, which stay whole on the slab but are arranged anew, and its energy is taken against the layer alone, as its own search arranged it, which needn't be the lowest way. What is added can squeeze the spectators into the rest of a small cell, which can cost more than on a wide face at this coverage. Only a metal atom that is added, bare or in a complex, may bond to spectators, and not if one of its ligands is their like. Any other bond to one counts as another species, and so as another step. Whether such a layer would form, or last at a process's temperature, isn't tested here. Each reactant and product is at its lowest found, in a cell of its own with the whole layer. But SiH2I2* was sought by landing the free molecule, so a lower form may lie behind a barrier. A path may pass through such a form, and the values still count from the given one.", "the_layer_alone_in_rev-vdW-DF2": {"copies_by_their_bonds": {"I to 1 Si": 6, "I to 2 Si and 1 W": 1}, "it_rebuilds_the_face": "It moves atoms of the slab by up to about 1.4 Å."}, "search": "The learned potential PET-MAD began 18 scans and 40 guesses with the bonds half made, tried tops in 112 further arrangements of the spectators, and refined the lowest. DFT tried 1 of its lowest paths, and a lower one may exist. Moves between sites, of the spectators too, are taken to be faster than the step.", "known_errors": ["Against 15 barriers of small molecules on Ru, Rh, Ir and NiAl, derived from measurements (three are those of functionals that match molecular beams, one of them RPBE), the mean absolute error was 0.41 eV (46% of the mean size) in rev-vdW-DF2, 0.50 (55%) in r²SCAN+rVV10, 0.35 (39%) in optB88-vdW and 0.16 (18%) in RPBE. On average rev-vdW-DF2 put the 7 from the gas 0.56 eV (77%) too low, the 5 splittings on the surface 0.29 eV (31%) too low and the 3 recombinations 0.28 eV (22%) too high. In rev-vdW-DF2, 29 differences between them of over 0.2 eV (0.87 on average) were 58% off, and 86% had the right sign. So rev-vdW-DF2 missed our pass mark (0.2 eV and 25%, with differences under 50% off and 85% right in sign). RPBE met it. Trends between faces are barely tested. No measured case had a halogen, a precursor or a large ligand, or was on Mo or a silicide.", "That check is of clean faces. Among spectators only two values were checked, water's binding among O on Ru and CO's barrier to burning among O on Rh (with 0.44 of a layer, against the measured 0.5), and the mean absolute error was 0.18 eV (20% of the mean size) in rev-vdW-DF2, 0.33 (37%) in r²SCAN+rVV10, 0.18 (21%) in optB88-vdW and 0.27 (30%) in RPBE. These are too few for a pass.", "A lower arrangement may exist. A fragment that is no step's reactant has seldom had such a start.", "Of 161 random states and tops on covered faces, a search twice as long from another seed found one lower by over 0.1 eV for 29 (18%), by 1.12 eV at most, and only a higher one for 25. It found one for 1 of the 2 that had none.", "In 14 random cases with no spin in the narrower cells, VASP's r²SCAN+rVV10 gave the saddles' heights over their two ends within 0.008 eV of this program's on average (1.0% of their mean size), and 0.04 eV at worst."], "outcome": "The top is a saddle that was converged on DFT's forces, with a negative curvature along its mode. DFT relaxations from its two sides gave the structures before and after it. Those could stop at 0.05 eV/Å, so either may be a shelf and no true minimum.", "top_above_the_reactants_eV": {"covered": {"rev-vdW-DF2": 1.7, "r²SCAN+rVV10": 1.73, "optB88-vdW": 1.96, "RPBE": 3.01, "range": "1.31 eV, 62% of their mean size (0.26 eV without RPBE)"}, "clean": {"rev-vdW-DF2": 0.16, "r²SCAN+rVV10": 0.23, "optB88-vdW": 0.21, "RPBE": 0.33}}, "top_above_the_free_molecule_eV": {"covered": {"rev-vdW-DF2": 1.2, "r²SCAN+rVV10": 1.18, "optB88-vdW": 1.32, "RPBE": 3.27, "range": "2.09 eV, 120% of their mean size (0.14 eV without RPBE)", "signs": "agree"}, "clean": {"rev-vdW-DF2": -0.47, "r²SCAN+rVV10": -0.43, "optB88-vdW": -0.49, "RPBE": 0.51}}, "top_above_the_products_eV": {"covered": {"rev-vdW-DF2": 1.07, "r²SCAN+rVV10": 1.19, "optB88-vdW": 1.3, "RPBE": 0.84, "range": "0.46 eV, 42% of their mean size (0.23 eV without RPBE)"}, "clean": {"rev-vdW-DF2": 1.56, "r²SCAN+rVV10": 1.76, "optB88-vdW": 1.62, "RPBE": 1.77}}, "reaction_energy_eV": {"covered": {"rev-vdW-DF2": 0.62, "r²SCAN+rVV10": 0.54, "optB88-vdW": 0.66, "RPBE": 2.17, "range": "1.63 eV, 163% of their mean size (0.12 eV without RPBE)", "signs": "agree"}, "clean": {"rev-vdW-DF2": -1.4, "r²SCAN+rVV10": -1.54, "optB88-vdW": -1.41, "RPBE": -1.44}}, "rise_of_the_top_from_the_clean_face_eV": {"rev-vdW-DF2": 1.67, "r²SCAN+rVV10": 1.61, "optB88-vdW": 1.81, "RPBE": 2.76, "range": "1.15 eV, 59% of their mean size (0.20 eV without RPBE)", "signs": "agree"}, "rates": {"about": "By transition-state theory, at kT/h over the highest in free energy of the top and the two sides, with no tunnelling, diffusion or count of equivalent paths. Where two fragments meet, a constant is per site, and is to be multiplied by both coverages. The adsorbate's atoms vibrate harmonically on a rigid slab, with imaginary modes and those under 50 cm⁻¹ raised to that, which understates the entropy of what is loosely bound. They leave out the layer's own vibrations and the entropy of its arrangements.", "°C": [200, 300, 400], "forward": {"rev-vdW-DF2_zero_point_change_to_the_top_eV": -0.04, "rev-vdW-DF2_prefactor_over_the_top_at_300_°C_per_s": "1.6e+12", "log10_rate_constant_per_s": {"rev-vdW-DF2": [-5.4, -2.3, -0.1], "r²SCAN+rVV10": [-5.7, -2.6, -0.4], "optB88-vdW": [-8.2, -4.6, -2.1], "RPBE": [-19.4, -13.8, -9.9], "range": [14.0, 11.5, 9.8], "range_without_RPBE": [2.8, 2.3, 2.0]}}, "backward": {"rev-vdW-DF2_zero_point_change_to_the_top_eV": -0.04, "rev-vdW-DF2_prefactor_over_the_top_at_300_°C_per_s": "4.7e+12", "log10_rate_constant_per_s": {"rev-vdW-DF2": [1.6, 3.5, 4.9], "r²SCAN+rVV10": [0.3, 2.5, 4.0], "optB88-vdW": [-0.9, 1.5, 3.2], "RPBE": [4.1, 5.6, 6.7], "range": [5.0, 4.1, 3.5], "range_without_RPBE": [2.5, 2.0, 1.7]}}, "from_the_gas": {"about": "Of an ideal gas that is trapped at every collision, and then either leaves or takes this step, on 15 sites a nm². It assumes a free way to where the path begins, which may be a ready hole in the layer, so the real chance may be orders of magnitude lower.", "collisions_per_site_and_s_at_10_Pa": [4800.0, 4400.0, 4000.0], "log10_chance_per_collision_if_the_way_in_is_free": {"rev-vdW-DF2": [-17.7, -15.4, -13.7], "r²SCAN+rVV10": [-17.6, -15.2, -13.5], "optB88-vdW": [-19.1, -16.4, -14.6], "RPBE": [-39.8, -33.6, -29.2], "range": [22.2, 18.4, 15.7], "range_without_RPBE": [1.5, 1.2, 1.1]}}}, "in_rev-vdW-DF2": {"apart": {"SiH2I2*": "it lies clear of the slab", "I*": "I to 1 Si", "SiH2I*": "Si to 1 Si"}, "along_the_path": {"before": {"eV_against_the_top_on_the_structures_mesh": -0.72, "parting_Si2–I5_Å": 2.49, "bonded": "I to 1 Si"}, "top": {"eV_against_the_top_on_the_structures_mesh": 0.0, "parting_Si2–I5_Å": 2.82, "bonded": "Si to 1 Si; I to 1 Si"}, "after": {"eV_against_the_top_on_the_structures_mesh": -0.54, "parting_Si2–I5_Å": 3.7, "bonded": "Si to 1 Si; I to 1 Si"}}, "at_the_top": {"bonds_to_the_slab_Å": {"Si2–Si(s)": [2.8], "I5–Si(s)": [2.64]}, "own_bonds_Å": {"I1–Si2": 2.48, "Si2–H3": 1.5, "Si2–H4": 1.49, "Si2–I5": 2.82}, "bader_charge_e": -0.12, "bader_charges_e": {"I1": -0.48, "Si2": 1.88, "H3": -0.59, "H4": -0.6, "I5": -0.34}, "work_function_eV": {"the_layer_alone": 5.13, "with_it": 4.82}, "wavenumbers_cm-1": "190i 25 47 61 66 79 110 183 305 549 589 600 712 2001 2142", "to_the_nearest_spectators_Å": ["Si2–I(l) 3.62", "I5–I(l) 3.81", "I5–I(l) 3.93"], "structure_Å": "I1 0.00 0.00 3.94; Si2 -0.95 0.31 1.67; H3 -1.17 -0.95 0.90; H4 -1.29 1.75 1.59; I5 -3.66 -0.13 2.30; Si(s) 0.58 0.60 -0.66; Si(s) -3.54 0.17 -0.32; I(l) 1.27 -2.53 1.25; I(l) -2.99 3.62 2.36; I(l) -6.25 -3.08 2.25"}}, "notes": ["In RPBE the reactant lies above the free molecule at this structure, so barriers and rates from that state mean little there."], "doubts": ["Some of these results are doubtful; see the notes after them."], "notes_on_the_results": {"doubts": ["SiH2I2*, with the layer, moves an atom of the slab by about 1.39 Å, so it doesn't simply lie on the face as that was cut.", "I*, with the layer, moves an atom of the slab by about 1.45 Å, so it doesn't simply lie on the face as that was cut.", "SiH2I*, with the layer, moves an atom of the slab by about 1.19 Å, so it doesn't simply lie on the face as that was cut.", "In rev-vdW-DF2 1 of 5 starts of SiH2I* didn't stay as they were. The lowest of those bonded to a spectator, or changed or pushed off one, 0.27 eV above the given state.", "In rev-vdW-DF2 1 of 5 starts of SiH2I* on the clean face didn't stay as they were. The lowest of those became SiH2* + I*, 0.48 eV below the given state, which may be short-lived.", "The top, with the layer, moves an atom of the slab by about 0.93 Å, so it doesn't simply lie on the face as that was cut."]}, "run_times": ["a search for a fragment's layers with the learned potential PET-MAD (102 atoms): 2,948 s on 16 vCPUs (AMD EPYC).", "anneals by molecular dynamics, and relaxations with a learned potential, and not DFT (91 atoms): 115 s on one shared H100.", "relaxations with a learned potential, and not DFT (91 atoms): 1 s on one shared H100.", "rev-vdW-DF2 relaxation of a slab in our DFT code, 5 runs (91 atoms): 81 to 347 s each on 16 vCPUs (AMD EPYC, Intel Xeon).", "rev-vdW-DF2 single point on a slab in our DFT code, with a search for lower electronic states, 4 runs (91 to 96 atoms): 22 to 322 s each on 16 vCPUs (AMD EPYC).", "a search for a fragment's poses with the learned potential PET-MAD (89 atoms): 413 s on 16 vCPUs (AMD EPYC).", "a search for a step's saddles with the learned potential PET-MAD, 2 runs (89 to 96 atoms): 1,742 to 2,412 s each on 16 vCPUs (AMD EPYC, Intel Xeon).", "a search for a fragment's poses among spectators with the learned potential PET-MAD (96 atoms): 686 s on 16 vCPUs (Intel Xeon).", "rev-vdW-DF2 search for a saddle and its ends in our DFT code, with the learned potential PET-MAD choosing the steps (96 atoms): 488 s on 16 vCPUs (AMD EPYC).", "r²SCAN+rVV10 single point on a slab in our DFT code, with a search for lower electronic states, 2 runs (91 to 96 atoms): 119 to 123 s each on 16 vCPUs (AMD EPYC).", "optB88-vdW single point on a slab in our DFT code, with a search for lower electronic states, 2 runs (91 to 96 atoms): 43 to 58 s each on 16 vCPUs (AMD EPYC, Intel Xeon).", "RPBE single point on a slab in our DFT code, with a search for lower electronic states, 2 runs (91 to 96 atoms): 35 to 47 s each on 16 vCPUs (AMD EPYC).", "rev-vdW-DF2 force constants of an adsorbate by finite differences in our DFT code (96 atoms): 525 s on 16 vCPUs (AMD EPYC)."]}